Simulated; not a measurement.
{"material": "amorphous H₃₈C₃₁Si₃₁ at 1.929 g/cm³", "family": "covalent amorphous films", "design": {"base": "C", "second": "H", "second_percent": 38, "third": "Si", "third_percent": 31, "fourth": null, "fourth_percent": 0, "packing": 86}, "nominal_atomic_percent": {"C": 31.0, "H": 38.0, "Si": 31.0}, "method": "One cell of this glass, which learned potentials quenched from the melt and DFT then relaxed. One cell's values scatter about the glass's. Springs hindered gas molecules from forming while it was hot, and where there is Si they also hinder any O from bonding to C or H. The density is an input. So fast a quench leaves far more dangling bonds than a real film has, and the composition may really crystallise or unmix. VASP then calculated the cells in r²SCAN+rVV10 at one k-point, without spin. A learned potential proposes how the ions follow a strain or a field, and directions in which it slides are pinned. That can leave one cell's modulus a fifth too high. The moduli are Voigt's averages, an upper bound. Neighbours are counted within 0.4 Å of the sum of their covalent radii but not across four-membered rings, and their means are over the atoms other than hydrogen. The mean bond length averages each kind of bond's median, and leaves out bonds to hydrogen. The formation energy is from the elements' crystals and molecules, with no correction. The electrons' responses are plain r²SCAN's. The spectrum is of independent electrons on a finer mesh, with the empty bands raised by HSE06's shift. The index is at 633 nm, from ε∞ in a finite field, with that spectrum's dispersion.", "check_against_measurements": {"summary": "Against measurements on deposited films, at their measured densities, this method's mean error, and its root-mean-square error in a change, were: Young's modulus 15% high and 31% (9 cases, and 4 with no value); index 31% high and 76% (10 cases, and 7 with no value); dielectric constant κ 4% low and 23% (13 cases, and 1 with no value). Over amorphous materials of all sorts, they were 1% high and 2% for 50 bond lengths, and 1% high and 13% for 53 coordination numbers. The index did no better than predicting no change. No formation energy or thermal conductivity was compared.", "properties": {"Young's modulus": {"bar": "missed, with an error in a change of 31%, against a bar of 22% and 143% for predicting no change", "least_change_taken_as_resolved": "37%"}, "dielectric constant κ": {"bar": "missed, with an error in a change of 23%, against a bar of 15% and 40% for predicting no change", "least_change_taken_as_resolved": "27%"}, "mean bond length": {"bar": "missed, with an error in a change of 2.7% among films, against a bar of 2% and 22% for predicting no change", "least_change_taken_as_resolved": "4%"}, "mean coordination number": {"bar": "missed, with an error in a change of 13% (15% among films), against a bar of 10% and 69% for predicting no change", "least_change_taken_as_resolved": "17%"}}, "failed": {"refractive index": "an error in a change of 76%, against a bar of 3.5% and 18% for predicting no change"}}, "atoms_in_the_cell": {"C": 43, "H": 52, "Si": 43}, "density_g_per_cm3": 1.929, "youngs_modulus_gpa": 89.52, "mean_coordination": 3.977, "mean_bond_length_angstrom": 1.897, "formation_energy_ev_per_atom": 0.066, "pressure_gpa": -1.873, "bulk_modulus_gpa": 49.297, "shear_modulus_gpa": 37.383, "hse06_gap_between_levels_at_gamma_ev": 0.288, "failures": ["It gave no response to a field. Its gap in r²SCAN is under 0.25 eV, which is too narrow for a finite field."], "structure_from_the_learned_potential": {"cubic_cell_side_angstrom": 11.521, "positions_angstrom": {"C": [[8.022, 3.265, 1.703], [5.328, 5.35, 3.652], [6.684, 10.898, 2.632], [4.27, 6.424, 5.868], [1.926, 3.994, 0.765], [9.08, 1.117, 3.303], [3.617, 9.687, 2.463], [4.153, 1.53, 9.374], [0.8, 8.507, 9.827], [2.94, 4.221, 4.927], [9.64, 8.677, 11.037], [7.06, 6.304, 5.933], [8.447, 0.289, 0.315], [5.843, 8.678, 7.589], [5.981, 5.239, 1.063], [8.754, 9.935, 7.847], [11.21, 7.74, 3.839], [6.772, 2.722, 2.579], [9.442, 9.597, 2.162], [5.617, 7.864, 10.589], [11.423, 11.155, 11.189], [0.845, 8.673, 1.097], [10.628, 6.04, 10.343], [8.803, 3.989, 4.43], [3.494, 7.764, 8.943], [2.249, 6.648, 3.114], [8.29, 6.33, 3.007], [11.049, 4.59, 10.609], [6.566, 11.07, 9.535], [8.225, 4.435, 10.462], [8.524, 7.758, 0.064], [2.053, 5.435, 9.651], [9.579, 1.704, 9.476], [2.269, 1.041, 1.078], [5.862, 9.003, 4.706], [6.281, 7.995, 1.873], [10.861, 5.192, 2.117], [3.234, 10.197, 10.93], [1.243, 2.162, 9.772], [3.985, 2.666, 10.391], [3.37, 7.129, 0.474], [10.697, 2.375, 0.714], [5.223, 0.306, 0.591]], "H": [[7.079, 2.016, 10.156], [0.269, 8.096, 4.694], [7.183, 1.815, 5.275], [10.188, 7.653, 4.187], [3.789, 4.291, 7.621], [7.394, 6.13, 6.96], [1.933, 3.857, 4.746], [0.032, 2.229, 4.057], [11.477, 0.384, 2.312], [4.11, 3.331, 2.168], [6.949, 9.157, 4.757], [10.045, 1.625, 5.801], [0.373, 10.225, 3.267], [10.114, 7.557, 7.437], [0.956, 6.361, 0.329], [2.449, 2.077, 7.237], [9.688, 3.752, 5.029], [9.329, 10.743, 8.296], [1.963, 0.023, 3.775], [2.268, 9.435, 4.918], [5.686, 3.831, 5.98], [9.74, 6.195, 5.463], [6.226, 2.917, 11.465], [2.186, 11.469, 8.266], [8.544, 10.376, 4.674], [11.22, 11.448, 4.697], [3.631, 3.387, 4.79], [3.965, 11.105, 4.848], [5.497, 9.89, 5.23], [7.717, 4.228, 9.513], [10.866, 6.301, 9.298], [10.564, 6.058, 1.5], [11.477, 0.092, 8.471], [1.794, 5.495, 6.951], [8.256, 6.782, 9.119], [10.945, 9.49, 6.329], [2.461, 1.553, 2.03], [4.638, 1.239, 3.14], [5.744, 6.051, 8.513], [3.043, 5.221, 9.248], [0.403, 5.247, 4.625], [4.81, 2.708, 11.088], [0.24, 4.078, 8.008], [8.904, 8.398, 5.62], [4.923, 9.281, 7.541], [2.32, 3.919, 1.779], [9.493, 1.986, 8.419], [9.522, 8.817, 9.95], [1.038, 7.148, 7.633], [0.145, 8.915, 9.051], [3.973, 3.634, 9.887], [4.913, 1.774, 8.625]], "Si": [[5.168, 6.793, 0.502], [3.768, 8.44, 10.576], [9.129, 4.632, 2.683], [7.071, 9.902, 8.273], [3.507, 5.848, 4.118], [9.749, 10.366, 0.353], [1.82, 7.232, 8.885], [0.044, 4.043, 0.833], [6.499, 6.271, 2.579], [5.816, 1.034, 2.256], [1.293, 9.818, 11.06], [9.767, 3.241, 10.585], [2.389, 2.44, 11.308], [7.863, 2.389, 4.085], [0.367, 0.868, 0.977], [0.816, 4.034, 9.382], [7.924, 0.823, 10.105], [11.262, 9.099, 2.571], [2.473, 1.371, 8.547], [5.706, 7.681, 6.003], [8.774, 6.245, 10.404], [10.548, 1.214, 4.458], [6.858, 10.883, 0.746], [11.278, 0.875, 9.719], [3.537, 11.027, 1.023], [2.906, 10.445, 4.044], [8.445, 10.847, 3.273], [5.385, 4.016, 2.408], [5.513, 9.379, 2.904], [2.238, 5.69, 11.491], [5.662, 5.219, 5.454], [5.226, 7.415, 8.831], [3.153, 5.12, 6.56], [8.463, 5.836, 4.844], [11.319, 7.722, 11.147], [7.105, 4.019, 0.29], [2.495, 7.999, 1.898], [4.868, 0.026, 10.276], [9.696, 8.834, 6.792], [8.423, 7.921, 1.941], [9.134, 1.745, 1.499], [6.868, 8.66, 0.066], [0.506, 6.126, 3.434]]}}, "structure_relaxed_by_dft": {"cubic_cell_side_angstrom": 11.521, "positions_angstrom": {"C": [[8.036, 3.269, 1.732], [5.348, 5.343, 3.672], [6.676, 10.895, 2.661], [4.235, 6.377, 5.898], [1.942, 3.974, 0.771], [9.082, 1.121, 3.322], [3.599, 9.702, 2.46], [4.16, 1.537, 9.351], [0.8, 8.517, 9.781], [2.944, 4.194, 4.882], [9.631, 8.679, 11.012], [7.045, 6.323, 5.956], [8.432, 0.305, 0.322], [5.779, 8.637, 7.643], [5.997, 5.235, 1.082], [8.67, 9.95, 7.755], [11.263, 7.75, 3.821], [6.771, 2.726, 2.604], [9.445, 9.617, 2.164], [5.643, 7.874, 10.632], [11.42, 11.159, 11.152], [0.844, 8.693, 1.063], [10.629, 6.055, 10.362], [8.796, 4.001, 4.463], [3.515, 7.678, 9.051], [2.294, 6.683, 3.089], [8.313, 6.34, 3.033], [11.058, 4.596, 10.631], [6.549, 11.067, 9.556], [8.255, 4.416, 10.495], [8.541, 7.732, 0.09], [2.043, 5.449, 9.64], [9.566, 1.697, 9.47], [2.263, 1.034, 1.064], [5.809, 8.995, 4.741], [6.265, 7.993, 1.893], [10.877, 5.194, 2.118], [3.24, 10.218, 10.92], [1.243, 2.164, 9.751], [3.991, 2.68, 10.376], [3.379, 7.105, 0.489], [10.69, 2.373, 0.716], [5.221, 0.308, 0.611]], "H": [[7.047, 2.03, 10.107], [0.347, 8.114, 4.662], [7.197, 1.789, 5.305], [10.249, 7.653, 4.204], [3.767, 4.209, 7.619], [7.378, 6.157, 6.99], [1.938, 3.837, 4.674], [0.041, 2.272, 3.944], [11.45, 0.361, 2.286], [4.118, 3.318, 2.16], [6.907, 9.121, 4.787], [10.143, 1.686, 5.78], [0.395, 10.251, 3.255], [10.068, 7.57, 7.471], [0.961, 6.343, 0.378], [2.427, 2.083, 7.195], [9.665, 3.76, 5.086], [9.171, 10.892, 7.992], [1.945, 0.056, 3.769], [2.265, 9.465, 4.94], [5.699, 3.802, 6.018], [9.752, 6.205, 5.483], [6.245, 2.881, 11.49], [2.179, 11.476, 8.239], [8.536, 10.37, 4.712], [11.278, 11.48, 4.651], [3.648, 3.375, 4.702], [3.969, 11.131, 4.84], [5.456, 9.891, 5.267], [7.746, 4.191, 9.545], [10.881, 6.328, 9.319], [10.564, 6.051, 1.486], [11.462, 0.094, 8.419], [1.761, 5.381, 6.972], [8.194, 6.775, 9.156], [10.935, 9.491, 6.332], [2.454, 1.56, 2.014], [4.635, 1.26, 3.168], [5.771, 5.974, 8.565], [3.026, 5.201, 9.231], [0.476, 5.245, 4.603], [4.815, 2.731, 11.081], [0.188, 4.095, 8.013], [8.95, 8.369, 5.549], [4.855, 9.246, 7.587], [2.366, 3.887, 1.776], [9.471, 2.019, 8.419], [9.477, 8.81, 9.926], [1.174, 7.184, 7.522], [0.13, 8.93, 9.015], [3.957, 3.652, 9.868], [4.931, 1.778, 8.605]], "Si": [[5.197, 6.794, 0.551], [3.83, 8.484, 10.646], [9.149, 4.631, 2.715], [7.013, 9.899, 8.297], [3.551, 5.835, 4.131], [9.731, 10.374, 0.329], [1.793, 7.222, 8.867], [0.058, 4.033, 0.842], [6.522, 6.271, 2.599], [5.818, 1.043, 2.289], [1.293, 9.837, 11.015], [9.782, 3.221, 10.607], [2.396, 2.432, 11.293], [7.859, 2.392, 4.113], [0.356, 0.86, 0.96], [0.793, 4.023, 9.376], [7.917, 0.842, 10.103], [11.27, 9.127, 2.565], [2.479, 1.385, 8.513], [5.653, 7.66, 6.026], [8.77, 6.233, 10.425], [10.591, 1.245, 4.424], [6.855, 10.874, 0.777], [11.271, 0.867, 9.677], [3.54, 11.042, 1.034], [2.892, 10.477, 4.049], [8.449, 10.851, 3.309], [5.39, 4.018, 2.408], [5.496, 9.384, 2.933], [2.225, 5.675, 11.498], [5.678, 5.188, 5.482], [5.281, 7.34, 8.904], [3.122, 5.029, 6.554], [8.46, 5.845, 4.874], [11.309, 7.748, 11.126], [7.114, 3.996, 0.309], [2.5, 8.078, 1.888], [4.86, 0.055, 10.289], [9.676, 8.827, 6.763], [8.46, 7.917, 1.965], [9.126, 1.742, 1.518], [6.904, 8.649, 0.111], [0.514, 6.116, 3.401]]}}, "run_times": ["melt and quenches on learned NEPs in LAMMPS, and an anneal on PET-MAD-S 1.6, 6 runs (136 to 138 atoms): 5,740 to 8,972 s each on 4 vCPUs (AMD EPYC).", "r²SCAN+rVV10 relaxation in VASP, 6 runs (136 to 138 atoms): 414 to 1,141 s each on 16 vCPUs (AMD EPYC, Intel Xeon).", "r²SCAN response to a field in VASP, 3 runs (136 to 138 atoms): 1,172 to 1,485 s each on 16 vCPUs (AMD EPYC, Intel Xeon).", "r²SCAN+rVV10 force constants in VASP, 2 runs (136 atoms): 523 to 644 s each on 16 vCPUs (AMD EPYC, Intel Xeon).", "r²SCAN+rVV10 elastic constants in VASP, 6 runs (136 to 138 atoms): 794 to 1,250 s each on 16 vCPUs (AMD EPYC, Intel Xeon).", "HSE06 levels in VASP, 4 runs (136 to 138 atoms): 56 to 602 s each on 16 vCPUs (AMD EPYC).", "r²SCAN optical spectrum in VASP, 4 runs (136 to 138 atoms): 377 to 577 s each on 16 vCPUs (AMD EPYC, Intel Xeon).", "r²SCAN response to a field in VASP, with no result: 89 s on 16 vCPUs (AMD EPYC).", "r²SCAN response to a field in VASP (again, by damped steps, as the Born charges had missed their sum rule) (138 atoms): 1,313 s on 16 vCPUs (AMD EPYC).", "r²SCAN+rVV10 force constants in VASP, with no result: 1,030 s on 16 vCPUs (AMD EPYC)."]}